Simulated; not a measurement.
{"formula": "YAgTe2", "space_group": "P-42_1m", "property": "point defect", "of": {"defect": "Fe on Y's site"}, "method": {"name": "DD-RSH-CAM supercell at one k-point, with the atoms held where r²SCAN+rVV10 left them after a search in PBEsol, and corrected for its size", "program": "VASP 6.6.1, with our DFT code for the band gap and the permittivities, and pydefect 0.10.1 for the correction", "known_error": "Only four levels of V to Ni in semiconductors were checked, which were 0.5 eV from measured ones on average and up to 1.2."}, "notes": ["Charges from +3 to −3 were calculated, in a supercell of 48 atoms whose images lie 10.1 Å apart. There, at one mean-value k-point, away from Γ, VASP relaxed 38 defect structures with PBEsol, and then, with r²SCAN+rVV10, the best at each charge that the defect held. A relaxation stops, often at its first step in the second functional, once it is predicted to gain under 4 meV more in the first or 8 meV in the second, and that gain is counted. One that runs out of steps may have up to 50 meV left. The size correction (after Kumagai and Oba) uses a static permittivity of 16.3 to 17.8 by axis.", "Where Fe has a partly filled d or f shell, its levels are less sure, since its structures and spins come from semilocal functionals, and a hybrid too can misplace such a shell.", "Only the nearest neighbours are listed, so longer bonds may be left out.", "The remaining notes are on the crystal's structure and ground state.", "r²SCAN+rVV10 puts Cu's and Ag's filled d levels too high, so such a compound's gap is typically 0.6 to 1.1 eV too narrow, and can close."], "caution": "Some of these results are doubtful; see the notes after them.", "structure": {"cell": {"a": 7.114, "c": 4.633}, "sites": [["Ag", "2a", 0, 0, 0], ["Y", "2c", 0, 0.5, 0.2001], ["Te", "4e", 0.2026, 0.7026, 0.7129]], "relaxed_in": "r²SCAN+rVV10", "starting_structure": "a calculated one from the Materials Project"}, "values": {"host_band_gap_eV": 1.51, "stable_charges": [0, -1], "further_charges_may_be_stable": true, "transition_levels": [{"charges": "0/-1", "above_valence_band_eV": null, "below_conduction_band_eV": null}]}, "ground_state": {"method": "r²SCAN+rVV10", "program": "our DFT code", "energy_above_hull_meV_per_atom": 2, "magnetic_order": "none"}, "notes_on_the_results": {"notes": ["VASP then ran DD-RSH-CAM on six of the defect's structures and on the perfect cell, with the atoms held. Those are the states that were stable in r²SCAN or might become so, with any other spin that lay lowest in PBEsol but that neither of the two could hold, and the hybrid hasn't tested any other charge. The valence-band top is the perfect cell's highest level, moved by r²SCAN's step from its k-point to the true top, and the gap of 1.5 eV is DD-RSH-CAM's by our DFT code. These values leave out spin–orbit coupling, which narrows the ground state's gap by 0.03 eV. DD-RSH-CAM's share of exact exchange falls from 100% at short range to 10% at long range, which is the inverse of the crystal's electronic permittivity, and is half way between at 0.4 Å.", "As the Fermi level rises through the gap, the defect's charge goes from 0 to −1. (0/−1) isn't settled: at a charge of 0, a further hole may well be held like the one before it, but this method can't show by how much. It isn't known whether the defect can turn positive.", "Counting from the valence-band top, the study from r²SCAN+rVV10's energies, in HSE06's gap of 1.4 eV, has (0/−1) at 0.25 eV; (−1/−2) at 1.30 eV. That puts (0/−1) 1.19 eV and (−1/−2) 0.15 eV below HSE06's conduction-band bottom.", "At a charge of −1, with four unpaired electrons and 97% of the atoms' spin on one Fe, it has 6 Te at 2.89 to 2.99 Å and 4 Ag at 3.72 to 3.85 Å, where Y had 6 Te at 3.02 to 3.13 Å and 4 Ag at 3.68 Å.", "In DD-RSH-CAM some of the charge is in a band at a charge of +3, +1 and −3, so those are left out.", "These further numbers aren't settled. By DD-RSH-CAM's own states, at +3, +1, 0, −1, −2 and −3, (0/−1) lies 0.46 eV inside the valence band.", "The remaining notes are on the crystal's structure and ground state.", "Only estimates put some other structures of this formula higher, so one may still be lower. They rest on stored DFT results in our DFT code's r²SCAN, shifted by a fit to the scale of our DFT code's r²SCAN+rVV10. Only the shift depends on structures that a learned potential relaxed."]}, "run_times": {"this_property": ["Our DFT code, r²SCAN DFPT permittivity and Born charges with their ground state (8 atoms, 90 k-points, further k-points of its own for the field's response): 39 s on 16 vCPUs (AMD EPYC).", "Our DFT code, RPA@r²SCAN dielectric matrix at one q-point with its ground state (8 atoms, 2 k-points, 978 empty bands, 150 eV screening cutoff): 17 s on 16 vCPUs (AMD EPYC).", "Our DFT code, DD-RSH-CAM single point (8 atoms, 64 k-points): 34 s on 16 vCPUs (AMD EPYC 9R45).", "Our DFT code, DD-RSH-CAM's screened stand-in single point with band energies (8 atoms, 64 k-points, bands at 2 k-points): 42 s on 16 vCPUs (AMD EPYC 9R45).", "Our DFT code, r²SCAN single point, 2 runs (8 atoms): 10 s (48 k-points) and 25 s (160 k-points) on 4 vCPUs.", "Our DFT code, r²SCAN single point with band energies, 5 runs (8 atoms): from 9 s (48 k-points, bands at 6 k-points) to 16 s (48 k-points, bands at 46 k-points) on 4 vCPUs, summing to 64 s.", "Our DFT code, HSE06 single point with band energies (8 atoms, 64 k-points, bands at 2 k-points): 65 s on 16 vCPUs (AMD EPYC).", "Our DFT code, r²SCAN DFPT Γ-point phonons, permittivity and Born charges with their ground state (8 atoms, 90 k-points, further k-points of its own for the field's response): 65 s on 16 vCPUs (AMD EPYC).", "pydefect, finite-size charge corrections, 48 runs: 2 to 3 s each on 4 vCPUs, summing to 1.8 min.", "Its runs, timed or not, include those on the perfect crystal, and the semilocal search for the defect's structures."]}}